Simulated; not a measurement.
{"formula": "YPt3Ga2", "space_group": "P6_3/mmc", "property": "relaxed structure and formation energy", "method": {"name": "r²SCAN", "program": "our DFT code", "known_error": "On alloys and other crystals with few anions or none in our tests, it missed measured formation enthalpies by 0.05 eV per atom and volumes by 1.5% on average. Its competing phases and elements may have used any of our builds. Put on one zero, their energies agreed within 0.13 meV per atom in nine of ten, but about one magnetic run in fifty ended in another state."}, "notes": ["A learned potential took the relaxation's first steps, and DFT finished it. No distortion of lower symmetry was looked for, except any that an order of spins or orbitals brings, so the crystal may be unstable against one.", "The values with spin–orbit coupling rest on a further run, with no atom moved. All the others leave it out. In our tests on six compounds, our DFT code and VASP differed by 0.01 eV per atom on average in the coupling's effect on the formation energy.", "The hull is built from a list of measured and predicted phases of these elements, in the same method. Most of those were relaxed by a learned potential and then loosely by DFT, which in a few left the potential's cell as it was.", "In our tests the cohesive energies of 22 transition metals missed by 0.4 eV per atom on average, and a compound carries its elements' errors in proportion.", "The states at the Fermi level are averaged over about 0.1 eV.", "A label such as Pt1 counts that element's sites, in the structure's order.", "The formation energy is relative to hcp Y (ferromagnetic in r²SCAN, unlike the real metal; the moments lower that metal by about 40 meV per Y atom), fcc Pt and α-Ga."], "structure": {"cell": {"a": 4.364, "c": 12.467}, "sites": [["Y", "2b", 0, 0, 0.25], ["Pt", "2a", 0, 0, 0], ["Pt", "4f", "1/3", "2/3", 0.123], ["Ga", "4f", "1/3", "2/3", 0.5846]], "relaxed_in": "r²SCAN", "before_relaxation": {"source": "a calculated one from the Alexandria database", "space_group": "P6_3/mmc", "cell": {"a": 4.413, "c": 12.436}, "sites": [["Y", "2b", 0, 0, 0.25], ["Pt", "2a", 0, 0, 0], ["Pt", "4f", "1/3", "2/3", 0.1249], ["Ga", "4f", "1/3", "2/3", 0.5863]]}}, "values": {"formation_energy_eV_per_atom": -1.028, "energy_above_hull_meV_per_atom": 0, "cohesive_energy_eV_per_atom": 5.5, "band_gap_eV": 0.0, "states_at_fermi_level_per_eV_per_atom": 0.33, "unenhanced_sommerfeld_coefficient_mJ_per_K2_per_mol_of_atoms": 0.77, "density_g_per_cm3": 13.14, "volume_Å3_per_atom": 17.13, "magnetic_order": "none", "formation_energy_with_spin_orbit_eV_per_atom": -0.999, "band_gap_with_spin_orbit_eV": 0.0, "states_at_fermi_level_with_spin_orbit_per_eV_per_atom": 0.33, "dimensions_of_bonding": 3, "is_polar": false, "nearest_neighbours_Å": {"Pt–Ga": 2.56, "Y–Pt": 2.98}, "neighbours": {"Y": "8 Pt (6 at 2.98 and 2 at 3.12 Å) and 6 Ga at 3.26 Å", "Pt1": "6 Ga at 2.73 Å, 6 Pt at 2.95 Å and 2 Y at 3.12 Å", "Pt2": "4 Ga (3 at 2.56 and 1 at 2.59 Å), 4 Pt (3 at 2.95 and 1 at 3.17 Å) and 3 Y at 2.98 Å", "Ga": "7 Pt (3 at 2.56, 1 at 2.59 and 3 at 2.73 Å) and 3 Y at 3.26 Å"}, "shortest_distances_of_other_pairs_Å": {"Ga–Ga": 3.29}, "lowest_mixture_of_other_formulas": [{"formula": "Y6Pt13Ga4", "space_group": "Im-3m", "share_of_atoms": 0.383, "formation_energy_eV_per_atom": -1.173}, {"formula": "PtGa", "space_group": "P6_3/mmc", "share_of_atoms": 0.333, "formation_energy_eV_per_atom": -0.708, "structure_is_from": "Alexandria"}, {"formula": "Y4Pt7Ga6", "space_group": "Im-3m", "share_of_atoms": 0.283, "formation_energy_eV_per_atom": -1.127, "structure_is_from": "our own calculations"}], "energy_above_that_mixture_meV_per_atom": -23}, "notes_on_the_results": {"notes": ["Another structure of this formula, one built by analogy with a form of NdPt₃Ga₂, in space group P6/mmm, lies 61 meV per atom above the crystal.", "The relaxed crystal is itself among the listed phases, one from Alexandria.", "No lower state came from starting with parallel spins."]}, "run_times": {"relaxation_and_ground_state": ["The learned potential PET-MAD, first guess at the structure, which DFT may not use (12 atoms): 11 s on 4 vCPUs (Intel Xeon).", "Our DFT code, r²SCAN single point, 5 runs (12 atoms): from 9 s (192 k-points, light settings) to 17 s (484 k-points) on 4 vCPUs (AMD EPYC), summing to 66 s.", "Our DFT code, r²SCAN relaxation (12 atoms, 243 k-points, 5 steps): 10 s on 16 vCPUs (AMD EPYC).", "Our DFT code, r²SCAN single point with band energies (12 atoms, 324 k-points, bands at 120 k-points): 13 s on 16 vCPUs (AMD EPYC).", "Our DFT code, r²SCAN single point with density of states (12 atoms, 147 k-points, 1,176-point k-mesh for the density of states): 10 s on 16 vCPUs (AMD EPYC).", "Our DFT code, r²SCAN+SOC single point with density of states (12 atoms, 147 k-points, 1,176-point k-mesh for the density of states): 43 s on 16 vCPUs (AMD EPYC).", "Together these used 25 vCPU-minutes."]}}